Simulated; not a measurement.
{"formula": "TiCuZnGa", "space_group": "Pmmm", "property": "Bader charges", "method": {"name": "r²SCAN, with Bader's analysis of the density", "program": "our DFT code", "known_error": "In our tests on over 100 crystals, our DFT code's and VASP's mean charges of an element differed by 0.01 e in the median, and by about 0.3 e at most, in perchlorates, where our DFT code's match a calculation with all the electrons."}, "notes": ["A Bader charge is not an oxidation state: in a salt it's usually smaller, and in an alloy it also counts how the atoms share the space.", "Our own script averages the atoms' charges, and gives any maximum of the density on a bond between two like atoms of a non-metal or metalloid to those atoms.", "Electrons between the atoms, as in an electride, count as an atom's unless the density has a maximum there."], "caution": "The crystal's structure or ground state is in some doubt; see the notes after the results.", "structure": {"cell": {"a": 3.784, "b": 3.79, "c": 3.946}, "sites": [["Ti", "1a", 0, 0, 0], ["Cu", "1g", 0, 0.5, 0.5], ["Zn", "1d", 0.5, 0, 0.5], ["Ga", "1f", 0.5, 0.5, 0]], "relaxed_in": "r²SCAN", "starting_structure": "a calculated one from the Alexandria database"}, "values": {"mean_charges_e": {"Ti": 1.28, "Cu": -0.51, "Zn": -0.25, "Ga": -0.52}, "mean_basin_volumes_Å3": {"Ti": 10.6, "Cu": 14.8, "Zn": 14.6, "Ga": 16.7}}, "ground_state": {"method": "r²SCAN", "program": "our DFT code", "energy_above_hull_meV_per_atom": 56, "magnetic_order": "antiferromagnetic", "kind_of_order_is_decided_in_this_method": false}, "notes_on_the_results": {"notes": ["The remaining notes are on the crystal's structure and ground state.", "The magnetic order is undecided, since the lowest states are too close to rank with confidence. Only some starts reach its moments, and DFT often gives such a metal moments that the real one lacks, so this one's may not be real."]}, "run_times": {"this_property": ["Our DFT code, r²SCAN single point with Bader charges (8 atoms, 2,025 k-points, spin-polarised): 49 s on 16 vCPUs (AMD EPYC)."]}}